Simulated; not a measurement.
{"formula": "Y3ReO7", "space_group": "C222_1", "property": "relaxed structure and formation energy", "method": {"name": "r²SCAN", "program": "dft", "known_error": "On oxides and halides in our tests, it missed measured formation enthalpies by 0.07 eV per atom and volumes by 1% on average. Its competing phases and elements may have used any of our builds. Put on one zero, their energies agreed within 0.13 meV per atom in nine of ten, but about one magnetic run in fifty ended in another state."}, "notes": ["The values with spin–orbit coupling rest on a further run, with no atom moved and the spins started along c. All the others leave it out.", "The hull is built from a list of measured and predicted phases of these elements, in the same method. Most of those were relaxed by a learned potential and then loosely by DFT, which in a few left the potential's cell as it was.", "In our tests the cohesive energies of 22 transition metals missed by 0.4 eV per atom on average, and a compound carries its elements' errors in proportion.", "A label such as Y1 counts that element's sites, in the structure's order.", "The formation energy is relative to hcp Y (ferromagnetic in r²SCAN, unlike the real metal; the moments lower that metal by about 40 meV per Y atom), hcp Re and O₂ molecules.", "The magnetic orders were compared without spin–orbit coupling, which is strong on Re, and can change which is lowest.", "r²SCAN can choose the wrong magnetic order, or give one to a crystal that really has none."], "caution": "Some of these results are doubtful; see the notes after them.", "values": {"formation_energy_eV_per_atom": -3.214, "energy_above_hull_meV_per_atom": 24, "cohesive_energy_eV_per_atom": 6.83, "band_gap_eV": 0.58, "gap_is_direct": false, "least_direct_gap_eV": 0.6, "density_g_per_cm3": 6.48, "volume_Å3_per_atom": 13.16, "magnetic_order": "antiferromagnetic", "kind_of_order_is_decided_in_this_method": true, "net_moment_μB_per_formula_unit": 0.0, "formation_energy_with_spin_orbit_eV_per_atom": -3.209, "band_gap_with_spin_orbit_eV": 0.51, "dimensions_of_bonding": 3, "is_polar": false, "nearest_neighbours_Å": {"Re–O": 1.89, "Y–O": 2.21}, "neighbours": {"Y1": "8 O (6 at 2.31 to 2.36 and 2 at 3.05 Å) [distorted YO₈ cube]", "Y2": "7 O at 2.21 to 2.41 Å", "Re": "6 O (2 at 1.89 and 4 at 2.00 Å) [ReO₆ octahedron, angles 80 to 99°]", "O1 and O3": "4 Y at 2.21 to 2.36 Å", "O2": "2 Re at 2.00 Å (135° apart) and 2 Y at 2.41 Å", "O4": "1 Re at 1.89 Å and 3 Y (1 at 2.28, 1 at 2.38 and 1 at 3.05 Å)", "O5": "1 Re at 2.00 Å and 3 Y (1 at 2.28, 1 at 2.33 and 1 at 2.39 Å)"}, "shortest_distances_of_other_pairs_Å": {"Y–Re": 3.47, "Y–Y": 3.47, "Re–Re": 3.7}, "lowest_mixture_of_other_formulas": [{"formula": "Y5Re2O12", "space_group": "C2/m", "share_of_atoms": 0.576, "formation_energy_eV_per_atom": -3.183, "structure_is_from": "the Materials Project"}, {"formula": "Y6ReO12", "space_group": "R-3", "share_of_atoms": 0.288, "formation_energy_eV_per_atom": -3.466, "structure_is_by_analogy": true}, {"formula": "Y2ReO6", "space_group": "P2/c", "share_of_atoms": 0.136, "formation_energy_eV_per_atom": -2.987, "structure_is_by_analogy": true}], "energy_above_that_mixture_meV_per_atom": 24}, "structure": {"cell": {"a": 7.478, "b": 10.467, "c": 7.395}, "sites": [["Y", "4a", 0.0379, 0, 0], ["Y", "8c", 0.2321, 0.2676, 0.7569], ["Re", "4a", 0.502, 0, 0], ["O", "4b", 0, 0.13, 0.25], ["O", "4b", 0, 0.5727, 0.25], ["O", "4b", 0, 0.8631, 0.25], ["O", "8c", 0.1748, 0.3705, 0.038], ["O", "8c", 0.2029, 0.378, 0.4762]], "relaxed_in": "r²SCAN", "before_relaxation": {"source": "a calculated one from the Materials Cloud three-dimensional crystals database, as copied in the data set Massive Atomic Diversity", "space_group": "C222_1", "cell": {"a": 7.406, "b": 10.385, "c": 7.342}, "sites": [["Y", "4a", 0.0241, 0, 0], ["Y", "8c", 0.233, 0.2672, 0.7548], ["Re", "4a", 0.5004, 0, 0], ["O", "4b", 0, 0.1305, 0.25], ["O", "4b", 0, 0.5691, 0.25], ["O", "4b", 0, 0.863, 0.25], ["O", "8c", 0.1875, 0.3738, 0.0344], ["O", "8c", 0.2032, 0.3776, 0.4751]]}}, "notes_on_the_results": {"notes": ["DFT reaches this structure both by itself and after a learned potential has taken the relaxation's first steps. No distortion of lower symmetry was looked for, except any that an order of spins or orbitals brings, so the crystal may be unstable against one.", "Through its 8 O, Y1 shares edges with 10 Y and 2 Re. Through its 7 O, Y2 shares edges with 7 Y and 2 Re, and corners with 1 Y and 2 Re. Through its 6 O, Re shares edges with 6 Y, and corners with 4 Y and 2 Re (Re–O–Re 135°).", "Another structure of this formula, one built by analogy in space group Cmcm, lies 19 meV per atom above the crystal.", "The band gap is indirect, from the zone-boundary point k = (0, 0, 0.5) to Γ. The least direct gap lies at the zone-boundary point k = (0, 0, 0.5). Here k is in the reciprocal axes of the conventional cell.", "Without a U, the gap in r²SCAN of a compound with moments on an open d shell can be several times too narrow."]}, "run_times": {"relaxation_and_ground_state": ["The learned potential PET-MAD, first guess at the structure, which DFT may not use (22 atoms): 13 s on 4 vCPUs (Intel Xeon).", "r²SCAN single point, 3 runs (22 atoms): from 25 s to 32 s (both of those: 36 k-points, spin-polarised) on 4 vCPUs (AMD EPYC), summing to 85 s.", "r²SCAN single point, 16 runs (spin-polarised): from 15 s (22 atoms, 5×5×5 k-mesh, light settings) to 94 s (88 atoms, 32 k-points, light settings) on 16 vCPUs (AMD EPYC), summing to 13 min.", "r²SCAN relaxation, 3 runs (22 atoms, spin-polarised): from 32 s (60 k-points, 7 steps) to 71 s (128 k-points, 13 steps) on 16 vCPUs (AMD EPYC), summing to 2.3 min.", "r²SCAN single point with band energies, 3 runs (22 atoms, spin-polarised): from 17 s (48 k-points, bands at 10 k-points) to 67 s (128 k-points, bands at 144 k-points) on 16 vCPUs (AMD EPYC), summing to 1.9 min.", "r²SCAN+SOC single point with band energies (22 atoms, 48 k-points, bands at 10 k-points): 2.0 min on 16 vCPUs (AMD EPYC).", "Together these used 5.2 vCPU-hours."]}}